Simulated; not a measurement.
{"formula": "SrRh3C", "space_group": "Pm-3m", "property": "magnetic ground state among collinear orders", "method": {"name": "r²SCAN", "program": "dft", "known_error": "On metals with no moment on V to Ni or in an f shell in our tests, it told rightly whether a magnet has a net moment or is an antiferromagnet in 4 of 7, gave moments to 7 of 18 that have no magnetic order, and made weak magnets' moments several times too large. Its competing phases and elements may have used any of our builds. Put on one zero, their energies agreed within 0.13 meV per atom in nine of ten, but about one magnetic run in fifty ended in another state."}, "notes": ["The moments are spins alone, and a site's is that within a sphere whose radius is about 0.4 of its atom's shortest bond."], "caution": "Some of these results are doubtful; see the notes after them.", "values": {"magnetic_order": "ferromagnetic", "kind_of_order_is_decided_in_this_method": false, "net_moment_μB_per_formula_unit": 0.56, "magnetisation_T": 0.087, "site_moments_μB": {"Rh": 0.19}, "spin_polarisation_at_fermi_level_percent": -22, "list_of_orders": [{"order": "parallel spins", "energy_meV_per_magnetic_atom": 0}, {"order": "no moments", "energy_meV_per_magnetic_atom": 3.4}]}, "structure": {"cell": {"a": 4.21}, "sites": [["Sr", "1a", 0, 0, 0], ["Rh", "3c", 0, 0.5, 0.5], ["C", "1b", 0.5, 0.5, 0.5]], "relaxed_in": "r²SCAN", "starting_structure": "a calculated one from the Alexandria database"}, "ground_state": {"method": "r²SCAN", "program": "dft", "energy_above_hull_meV_per_atom": 59}, "notes_on_the_results": {"notes": ["By their coarse meshes of k-points, the list's energies can be several meV off.", "The polarisation is averaged over about 0.1 eV, and is negative since it favours the minority spin.", "The magnetic order is undecided, since the lowest states are too close to rank with confidence. One of them has no moments, and the values are for another. DFT often gives a metal weak moments that the real one lacks, so this one's may not be real.", "This is the lowest state found from six collinear starts. The list's distances and energies, per Rh, are from rougher runs with fewer k-points, on the structure relaxed from parallel spins. With the full k-points, and relaxed only where that promised a gain, the best other state lies 1.5 meV per Rh higher."]}}